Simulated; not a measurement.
{"formula": "Rb2UPo3", "space_group": "C2/m", "property": "orbital make-up of the electronic states", "method": {"name": "r²SCAN+rVV10, with Löwdin's projections of the states", "program": "our DFT code", "known_error": "In our tests on 61 crystals, our DFT code and VASP agreed within 0.05 eV on a centre and 1 point on a share nine times in ten, but another choice of orbitals often changes a share by 10 to 60% of itself, and typically moves a centre by 0.1 eV, or by 0.3 for an early metal's d and 0.7 for a metal's p."}, "notes": ["Our DFT code projects the states on free atoms' orbitals, made orthogonal by Löwdin's method, and our own script averages over energy, so counts and shares are approximate.", "A shell's centre is the mean energy of the middle 80% of its filled states, over all its element's atoms, and its marks are the means around their 10% and 90% points. Its count includes its share of the bonds, so a formally empty shell has one too.", "Energies are from the valence-band top, and states are counted down to −12 eV, or −17 for Rb 4p, U 6d and Po 6p. A shell may have gaps between its marks, so its centre is a mean and needn't be a level. Weight in a distant band can pull a mark far out, and the centre too.", "In reality the 5f states of U are much changed by spin–orbit coupling and by correlation, which are left out, so their figures are only a rough guide.", "The shares of the highest filled and the lowest empty state are means over any states that are degenerate with them. Those within 0.3 eV can differ, since a flatter band nearby can outweigh that state.", "The rest of the states lies in shells that aren't named, such as most elements' outer s, or in no orbital, as between the atoms. Most metals' empty p shells aren't projected on, so their neighbours' counts and shares take in part of that weight.", "The d shell of U is wide enough to take in part of the neighbours' states, so its weight in the filled states can be too high.", "These states are calculated without spin–orbit coupling, which would split Po 6p and Rb 4p.", "The remaining notes are on the crystal's structure and ground state.", "Nearly all the compounds of Po from which the hull is built are copies of like elements' compounds, so a missing competing phase is likelier than usual.", "A partly filled 5f shell has several states in r²SCAN, and a calculation can end in one that is up to 0.1 eV per atom above the lowest, with another gap and another ranking of the magnetic orders.", "The ground state's moments on uranium are the spins alone, without the orbital moments that spin–orbit coupling brings. The real moments on uranium, and their order, may be quite different, or they may vanish.", "Without spin–orbit coupling, the gap in r²SCAN+rVV10 of a compound of Pb, Bi or Po can be far wider than the real one, as it is in PbTe and Bi₂Te₃.", "r²SCAN+rVV10 can choose the wrong magnetic order, or give one to a crystal that really has none."], "caution": "The crystal's structure or ground state is in some doubt; see the notes after the results.", "structure": {"cell": {"a": 8.314, "b": 14.358, "c": 9.048, "beta": 107.93}, "sites": [["Rb", "2a", 0, 0, 0], ["Rb", "2d", 0, 0.5, 0.5], ["Rb", "4g", 0, 0.3488, 0], ["U", "4h", 0, 0.1683, 0.5], ["Po", "4i", 0.1979, 0, 0.7054], ["Po", "8j", 0.2414, 0.1869, 0.2871]], "relaxed_in": "r²SCAN+rVV10", "starting_structure": "a guess, made by putting other elements into another crystal's structure, with its cell estimated from like compounds, by learned potentials and a fit to DFT's volumes"}, "values": {"filled_shells": {"Rb 4p": {"electrons_per_atom": 6.0, "centre_eV": -11.33, "lower_mark_eV": -11.8, "upper_mark_eV": -10.8}, "U 6d": {"electrons_per_atom": 2.3, "centre_eV": -2.55, "lower_mark_eV": -10.1, "upper_mark_eV": -1.2}, "U 5f": {"electrons_per_atom": 2.9, "centre_eV": -0.59, "lower_mark_eV": -1.3, "upper_mark_eV": 0.0}, "Po 6p": {"electrons_per_atom": 4.6, "centre_eV": -1.58, "lower_mark_eV": -2.7, "upper_mark_eV": -0.8}}, "shares_within_0.3_eV_of_the_valence_band_top_percent": {"U 5f": 83, "Po 6p": 11, "U 6d": 4, "the rest": 2}, "shares_within_0.3_eV_of_the_conduction_band_bottom_percent": {"U 5f": 58, "Po 6p": 36, "U 6d": 3, "the rest": 4}, "shares_of_the_highest_filled_state_percent": {"U 5f": 78, "Po 6p": 14, "U 6d": 4, "the rest": 3}, "shares_of_the_lowest_empty_state_percent": {"U 5f": 66, "Po 6p": 25, "U 6d": 2, "the rest": 7}}, "ground_state": {"method": "r²SCAN+rVV10", "program": "our DFT code", "energy_above_hull_meV_per_atom": 0, "magnetic_order": "antiferromagnetic"}, "notes_on_the_results": {"notes": ["The highest energy at which Rb 4p holds most of the states is −10.73 eV, and the next band begins 7.55 eV above that.", "The remaining notes are on the crystal's structure and ground state.", "The ground state's band edges weren't searched for again with spin–orbit coupling, so its gap with that may be too wide."]}, "run_times": {"this_property": ["Our DFT code, r²SCAN+rVV10 single point with density of states (24 atoms, 48 k-points, 196-point k-mesh for the density of states, spin-polarised): 11 min on 16 vCPUs (Intel Xeon)."]}}